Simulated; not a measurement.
{"material": "amorphous La₀.₉Si₀.₁O₁.₅₅ on GaAs", "family": "amorphous insulators on silicon, germanium and other cubic channels", "design": {"channel": "GaAs", "host": "La", "guest": "Si", "share": 0.1, "nitrogen": 0}, "what": "one cell of amorphous La₀.₉Si₀.₁O₁.₅₅", "formula": "La34O59Si4", "method": "Quenched from the melt with the learned potential PET-MAD, which also gave the vibrations, and relaxed with its cell in r²SCAN (our DFT code). The gap with vibrations is from one snapshot, so its difference from the gap at rest is noisy. A gap is at Γ. It passes over one filled level for every 20 anions, and up to as many empty ones that are spread over fewer than ten atoms. The optical permittivity is from r²SCAN in VASP.", "check_against_measurements": {"summary": "This method failed its check, against internal photoemission from one group on 12 channels and photoemission from seven groups on silicon. Between channels, a change in the insulator's conduction edge over the channel's valence edge was 0.68 eV off (root mean square), where 0.5 was allowed and predicting no change gives 0.70. A change of insulator was 0.69 eV off for electrons, against 0.64, and 0.87 for holes, against 0.92. Without silica, both were about twice as far off as predicting no change. Against internal photoemission, the conduction edges of insulators other than silica lay 0.5 eV too low on silicon, on average, and 0.5 eV too high on germanium. Barriers for holes were 0.7 eV too high on average, and Al₂O₃'s and HfO₂'s on silicon 0.9 to 2.3 eV too high. Nine of the alloy channels weren't compared, SiGe among them. The channel's gap, which the barrier for electrons subtracts, is unchecked, as are the density, the permittivity and the bonds.", "properties": {}}, "caveats": ["By our own rule, a cell is partly crystallised if its cations' strongest Bragg peak is over half a perfect crystal's. Glassy ones have 0.15 to 0.4 of it, and some lie between.", "The hybrid's gaps of these glasses can miss those of real films by about 2 eV either way. Silica's is 9.9 eV against a measured 8.9 (Afanas'ev and Stesmans, 2000)."], "quench_ps": 13.8, "partly_crystallised": false, "density_g_cm3": 5.978, "optical_permittivity_zz": 4.083, "gap_ev": {"r2scan": 3.944, "hse06": 4.955, "dielectric_dependent_pbe0": 5.65, "dielectric_dependent_pbe0_with_vibrations": 5.516}, "cations": {"La": {"anions_around": 6.529, "median_bond_angstrom": 2.474}, "Si": {"anions_around": 4.0, "median_bond_angstrom": 1.643}}, "largest_force_left_ev_angstrom": 0.049, "structure_from_learned_potential": {"lattice_angstrom": [[11.688, 0.0, 0.0], [0.0, 11.688, 0.0], [0.0, 0.0, 11.688]], "sites_fractional": [["O", 0.8751, 0.8504, 0.335], ["La", 0.8083, 0.4457, 0.3308], ["O", 0.8833, 0.424, 0.1465], ["O", 0.6716, 0.109, 0.7046], ["La", 0.8706, 0.0178, 0.1334], ["O", 0.2806, 0.5947, 0.7171], ["O", 0.5329, 0.6097, 0.5377], ["La", 0.3485, 0.5106, 0.556], ["O", 0.7411, 0.0715, 0.2708], ["O", 0.2501, 0.9251, 0.4713], ["O", 0.7385, 0.8536, 0.13], ["O", 0.0734, 0.7675, 0.2161], ["O", 0.2321, 0.005, 0.2204], ["O", 0.3313, 0.0508, 0.0286], ["La", 0.1143, 0.691, 0.6466], ["La", 0.3827, 0.2233, 0.7226], ["O", 0.5079, 0.2612, 0.8826], ["O", 0.9092, 0.1998, 0.0699], ["La", 0.0732, 0.9137, 0.3536], ["Si", 0.7754, 0.1984, 0.7287], ["O", 0.1264, 0.1328, 0.4921], ["O", 0.1159, 0.4894, 0.1244], ["La", 0.8367, 0.9176, 0.6917], ["La", 0.3874, 0.8228, 0.8097], ["La", 0.5532, 0.0046, 0.5791], ["O", 0.2338, 0.3886, 0.3654], ["O", 0.0939, 0.0064, 0.0335], ["O", 0.4452, 0.0175, 0.7591], ["O", 0.1954, 0.8427, 0.7547], ["O", 0.5062, 0.6108, 0.0248], ["O", 0.9612, 0.3157, 0.3749], ["O", 0.9567, 0.5955, 0.3626], ["La", 0.6701, 0.8855, 0.3229], ["La", 0.3113, 0.1028, 0.4022], ["O", 0.5161, 0.8756, 0.9662], ["Si", 0.5645, 0.7122, 0.6265], ["La", 0.2838, 0.5855, 0.0382], ["O", 0.7291, 0.9109, 0.8548], ["O", 0.4845, 0.9824, 0.3821], ["La", 0.1767, 0.432, 0.7997], ["La", 0.8816, 0.7131, 0.1975], ["O", 0.5956, 0.1729, 0.0813], ["O", 0.5613, 0.677, 0.7627], ["O", 0.7804, 0.5133, 0.5407], ["O", 0.5161, 0.7766, 0.2641], ["La", 0.3892, 0.2608, 0.0441], ["La", 0.9635, 0.5311, 0.9947], ["O", 0.3661, 0.4385, 0.1768], ["O", 0.3847, 0.2412, 0.266], ["O", 0.0088, 0.876, 0.5554], ["La", 0.393, 0.8645, 0.1224], ["La", 0.6181, 0.3957, 0.5444], ["La", 0.0888, 0.322, 0.5277], ["O", 0.8929, 0.1564, 0.6624], ["O", 0.9047, 0.7275, 0.993], ["La", 0.5919, 0.0602, 0.9006], ["O", 0.9883, 0.378, 0.8661], ["La", 0.862, 0.4956, 0.7253], ["La", 0.8442, 0.7011, 0.4928], ["O", 0.7935, 0.188, 0.8673], ["La", 0.5313, 0.4817, 0.8588], ["O", 0.4607, 0.8083, 0.6083], ["La", 0.8594, 0.1283, 0.4343], ["La", 0.5364, 0.578, 0.2216], ["O", 0.46, 0.4243, 0.3815], ["La", 0.3779, 0.7886, 0.4166], ["La", 0.0085, 0.1652, 0.8839], ["Si", 0.3574, 0.3751, 0.3001], ["La", 0.7455, 0.3215, 0.0283], ["La", 0.5936, 0.2057, 0.2757], ["La", 0.1466, 0.5946, 0.2983], ["O", 0.4823, 0.4069, 0.6827], ["O", 0.7421, 0.3279, 0.6917], ["O", 0.2803, 0.7846, 0.9834], ["O", 0.9056, 0.6939, 0.6865], ["La", 0.039, 0.2939, 0.194], ["O", 0.443, 0.1701, 0.5416], ["O", 0.7436, 0.9867, 0.5072], ["La", 0.6839, 0.7566, 0.9573], ["O", 0.2271, 0.6593, 0.4751], ["O", 0.7163, 0.2718, 0.4194], ["O", 0.3385, 0.4215, 0.9262], ["O", 0.0483, 0.4872, 0.6452], ["La", 0.134, 0.0058, 0.6527], ["O", 0.648, 0.3876, 0.2001], ["O", 0.2565, 0.3535, 0.6246], ["O", 0.1171, 0.6113, 0.8993], ["O", 0.7205, 0.6359, 0.3031], ["Si", 0.2073, 0.0629, 0.0939], ["O", 0.1732, 0.1847, 0.7731], ["O", 0.679, 0.7814, 0.5902], ["La", 0.0825, 0.8231, 0.9306], ["O", 0.9841, 0.0777, 0.277], ["O", 0.3186, 0.6805, 0.2246], ["O", 0.1866, 0.2021, 0.0907], ["O", 0.9957, 0.9729, 0.8052], ["O", 0.7402, 0.4939, 0.9091]]}, "structure_after_r2scan": {"lattice_angstrom": [[11.874, -0.22, -0.102], [-0.22, 11.315, -0.087], [-0.102, -0.087, 11.953]], "sites_fractional": [["O", 0.8764, 0.8628, 0.3253], ["La", 0.8092, 0.4458, 0.3423], ["O", 0.8828, 0.4399, 0.1576], ["O", 0.6798, 0.0935, 0.7054], ["La", 0.8735, 0.0114, 0.1308], ["O", 0.2786, 0.6122, 0.715], ["O", 0.5592, 0.5928, 0.5533], ["La", 0.3628, 0.5242, 0.5678], ["O", 0.7441, 0.0702, 0.2622], ["O", 0.252, 0.9277, 0.4709], ["O", 0.738, 0.8388, 0.1279], ["O", 0.0672, 0.7685, 0.2235], ["O", 0.2271, 0.0131, 0.2284], ["O", 0.3209, 0.0492, 0.0369], ["La", 0.1133, 0.6951, 0.6268], ["La", 0.381, 0.2227, 0.7246], ["O", 0.5039, 0.2579, 0.885], ["O", 0.9094, 0.204, 0.0672], ["La", 0.0717, 0.9242, 0.3534], ["Si", 0.7782, 0.1962, 0.7305], ["O", 0.1264, 0.1346, 0.4903], ["O", 0.1172, 0.4899, 0.1249], ["La", 0.8349, 0.921, 0.7042], ["La", 0.379, 0.8125, 0.8001], ["La", 0.553, 0.0025, 0.5745], ["O", 0.226, 0.3714, 0.3471], ["O", 0.0882, 0.9987, 0.0425], ["O", 0.4453, 0.0137, 0.7513], ["O", 0.1911, 0.8465, 0.7472], ["O", 0.5103, 0.6054, 0.031], ["O", 0.9563, 0.3171, 0.3758], ["O", 0.9585, 0.6077, 0.3797], ["La", 0.6709, 0.8789, 0.3139], ["La", 0.3157, 0.1121, 0.4076], ["O", 0.5162, 0.874, 0.9596], ["Si", 0.5704, 0.7071, 0.6364], ["La", 0.2811, 0.5805, 0.0403], ["O", 0.7402, 0.9145, 0.8692], ["O", 0.4837, 0.9904, 0.3764], ["La", 0.1758, 0.4336, 0.7918], ["La", 0.8835, 0.7073, 0.1999], ["O", 0.5979, 0.1682, 0.077], ["O", 0.5486, 0.6743, 0.7685], ["O", 0.7843, 0.5103, 0.5404], ["O", 0.5116, 0.7726, 0.2586], ["La", 0.3844, 0.2583, 0.0428], ["La", 0.9658, 0.5258, 0.9935], ["O", 0.3653, 0.4372, 0.1731], ["O", 0.3913, 0.2395, 0.2646], ["O", 0.0025, 0.8836, 0.5497], ["La", 0.3973, 0.8658, 0.1114], ["La", 0.6139, 0.3832, 0.5494], ["La", 0.0972, 0.3317, 0.5138], ["O", 0.8919, 0.1542, 0.6662], ["O", 0.9132, 0.7252, 0.9959], ["La", 0.5943, 0.0582, 0.8953], ["O", 0.9909, 0.3783, 0.8583], ["La", 0.8674, 0.4974, 0.7188], ["La", 0.8374, 0.7141, 0.494], ["O", 0.7938, 0.1928, 0.8665], ["La", 0.5343, 0.4758, 0.8658], ["O", 0.4657, 0.7921, 0.5956], ["La", 0.8554, 0.1211, 0.4293], ["La", 0.543, 0.5708, 0.2218], ["O", 0.4455, 0.4411, 0.38], ["La", 0.3717, 0.7937, 0.4017], ["La", 0.0085, 0.1692, 0.8883], ["Si", 0.3533, 0.3752, 0.2948], ["La", 0.7461, 0.3224, 0.0361], ["La", 0.5931, 0.1952, 0.2704], ["La", 0.1412, 0.5961, 0.2974], ["O", 0.4834, 0.4042, 0.6902], ["O", 0.7385, 0.3247, 0.6913], ["O", 0.2821, 0.7835, 0.9762], ["O", 0.9146, 0.6975, 0.6852], ["La", 0.0374, 0.2943, 0.1988], ["O", 0.4547, 0.1789, 0.5471], ["O", 0.7336, 0.9744, 0.4941], ["La", 0.6832, 0.7507, 0.9576], ["O", 0.233, 0.6497, 0.4699], ["O", 0.7116, 0.2643, 0.4197], ["O", 0.3339, 0.4169, 0.9222], ["O", 0.0483, 0.4871, 0.6414], ["La", 0.1282, 0.0146, 0.6533], ["O", 0.6482, 0.388, 0.2055], ["O", 0.2615, 0.3584, 0.6175], ["O", 0.1198, 0.6046, 0.905], ["O", 0.7211, 0.646, 0.3157], ["Si", 0.2004, 0.0628, 0.1026], ["O", 0.1724, 0.1931, 0.7779], ["O", 0.6864, 0.7832, 0.6243], ["La", 0.0841, 0.8203, 0.923], ["O", 0.9853, 0.0887, 0.2713], ["O", 0.3026, 0.6922, 0.2217], ["O", 0.1822, 0.2059, 0.092], ["O", 0.9993, 0.9753, 0.8068], ["O", 0.7389, 0.4961, 0.9161]]}, "run_times": ["r²SCAN and HSE06 on the channel's crystal in our DFT code (8 atoms): 46 s on 16 vCPUs (Intel Xeon).", "melt, quench and vibrations of the glass with PET-MAD, 6 runs (97 atoms): 786 to 857 s each on 4 vCPUs (Intel Xeon).", "r²SCAN relaxation of the glass in our DFT code, 6 runs (97 atoms): 129 to 767 s each on 16 vCPUs (AMD EPYC, Intel Xeon).", "levels of the glass in our DFT code, once with HSE06 and twice with dielectric-dependent PBE0, 6 runs (97 atoms): 252 to 488 s each on 16 vCPUs (AMD EPYC, Intel Xeon).", "melt and quench of the insulator on the channel with PET-MAD, 10 runs (220 atoms): 1,036 to 1,481 s each on 16 vCPUs (AMD EPYC).", "r²SCAN relaxation of the stack in our DFT code, 10 runs (220 atoms): 282 to 571 s each on 16 vCPUs (AMD EPYC, Intel Xeon)."]}